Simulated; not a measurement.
{"formula": "Bi3ScO6", "space_group": "P2_1/c", "property": "spin–orbit splittings at the band edges", "method": {"name": "r²SCAN with spin–orbit coupling", "program": "dft", "known_error": "In our tests on 11 semiconductors with no atom heavier than tellurium, r²SCAN's split-off energies were typically 5% under the measured ones (in Carrier and Wei, arXiv:cond-mat/0403409), while its gaps are usually too narrow, and its spin splittings have had only one test against measurement (Sakano et al., arXiv:1205.3005)."}, "notes": ["The bands, and so the gap, were made self-consistent with spin–orbit coupling, with no atom moved.", "The crystal has an inversion, which with time reversal keeps every level twofold, so no band's spins are split.", "Coordinates of k are in the reciprocal axes of the conventional cell.", "The remaining notes are on the crystal's structure and ground state.", "With spin–orbit coupling a gap in r²SCAN is usually too narrow, so it needn't be nearer the real one than the gap without."], "caution": "The crystal's structure or ground state is in some doubt; see the notes after the results.", "values": {"r²SCAN_gap_without_the_coupling_eV": 2.7, "r²SCAN_gap_with_the_coupling_eV": 2.33, "valence_top_at": "zone-boundary point k = (0, 0.5, 0.5)", "conduction_bottom_at": "zone-boundary point k = (0.5, 0, 0)", "valence_spin_splitting_meV": 0, "valence_spin_splitting_coefficient_α_eV_Å": 0, "conduction_spin_splitting_meV": 0, "conduction_spin_splitting_coefficient_α_eV_Å": 0}, "structure": {"cell": {"a": 5.677, "b": 6.205, "c": 10, "beta": 123.83}, "sites": [["Bi", "2a", 0, 0, 0], ["Bi", "4e", 0.2321, 0.0329, 0.7446], ["Sc", "2d", 0.5, 0, 0.5], ["O", "4e", 0.1209, 0.1641, 0.4425], ["O", "4e", 0.2793, 0.6994, 0.4275], ["O", "4e", 0.4105, 0.0567, 0.2653]], "relaxed_in": "r²SCAN", "starting_structure": "a calculated one from the Alexandria database"}, "ground_state": {"method": "r²SCAN", "program": "dft", "energy_above_hull_meV_per_atom": 72, "magnetic_order": "none"}, "notes_on_the_results": {"notes": ["Without the coupling, neither edge is a threefold level that lies clear of the other bands, so no split-off energy is given.", "The remaining notes are on the crystal's structure and ground state.", "Another structure of this formula, one from Alexandria in space group R-3, lies 13 meV per atom below the crystal.", "Without spin–orbit coupling, a wide gap in r²SCAN of an oxide of Bi is typically within about 10% of the measured edge of absorption."]}, "run_times": {"this_property": ["r²SCAN+SOC single point with band energies (20 atoms, 36 k-points, with a search for the band edges over many further k-points): 18 s on 16 vCPUs (AMD EPYC)."]}}